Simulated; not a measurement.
{"formula": "AgAu9Sn2", "space_group": "P-1", "property": "plasma frequency and Fermi velocity", "method": {"name": "r²SCAN", "program": "The DFT code and BoltzTraP2 26.3.1", "known_error": "In our tests on 28 metals, its plasma frequencies missed the measured ones by 13% in the median and were mostly too high, most of all in the magnets Fe and FeSn, at 1.7 and 2.6 times the measured."}, "notes": ["BoltzTraP2 interpolated the bands from 10082 irreducible k-points. The sums over the Fermi surface are at 300 K, without spin–orbit coupling. The plasma frequency is Drude's, unscreened. All electrons are taken to have one mean free path λ, which isn't calculated. Correlations that make electrons heavier are left out."], "structure": {"cell": {"a": 5.455, "b": 6.85, "c": 7.326, "alpha": 67.15, "beta": 85.86, "gamma": 76.98}, "sites": [["Ag", "1a", 0, 0, 0], ["Au", "1d", 0.5, 0, 0], ["Au", "2i", 0.1383, 0.4067, 0.828], ["Au", "2i", 0.2018, 0.194, 0.2363], ["Au", "2i", 0.2239, 0.7715, 0.5062], ["Au", "2i", 0.2832, 0.0998, 0.6346], ["Sn", "2i", 0.3707, 0.5437, 0.2668]], "relaxed_in": "r²SCAN", "starting_structure": "a calculated one from the Alexandria database"}, "values": {"plasma_frequency_eV": 4.68, "rms_fermi_velocity_1e5_m_per_s": 7.49, "resistivity_times_mean_free_path_1e-16_ohm_m2": 17.9, "lowest_plasma_frequency_eV": 4.44, "highest_plasma_frequency_eV": 4.94, "resistivity_times_mean_free_path_along_best_axis_1e-16_ohm_m2": 16.5, "resistivity_times_mean_free_path_along_worst_axis_1e-16_ohm_m2": 19.5}, "ground_state": {"method": "r²SCAN", "program": "dft", "energy_above_hull_meV_per_atom": 85, "magnetic_order": "none"}, "notes_on_the_results": {"notes": ["The plasma frequency is 4.94 eV at 5° from [110], 4.64 at 14° from [1−11] and 4.44 at 20° from [1−1−1], with a root mean square of 4.68. On their own k-mesh, these sums have 0.31 states per eV and atom at the Fermi level.", "The resistivity times λ is 16.5 × 10⁻¹⁶ Ω m² at 8° from [110], 18.0 at 16° from [1−11] and 19.5 at 21° from [1−1−1], with a harmonic mean of 17.9."]}, "run_times": {"this_property": ["r²SCAN single point with band energies, 24 runs (12 atoms, 175 k-points): from 23 s to 1.8 min (both of those: bands at 840 k-points) on 16 vCPUs, summing to 24 min.", "BoltzTraP2, band interpolation and Boltzmann transport, 3 runs (12 atoms, 5 bands): from 5 s (164 irreducible k-points) to 8 s (1,226 irreducible k-points) on 4 vCPUs (AMD EPYC), summing to 20 s.", "BoltzTraP2, band interpolation and Boltzmann transport, 2 runs (12 atoms, 5 bands): 27 s (3,469 irreducible k-points) and 4.5 min (10,082 irreducible k-points) on 32 vCPUs.", "Together these used 9.1 vCPU-hours."]}}